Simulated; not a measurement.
{"formula": "Na6MgO4", "space_group": "P6_3mc", "property": "relaxed structure and formation energy", "method": {"name": "r²SCAN", "program": "dft", "known_error": "On oxides and halides in our tests, it missed measured formation enthalpies by 0.07 eV per atom and volumes by 1% on average. Its competing phases and elements may have used any of our builds. Put on one zero, their energies agreed within 0.13 meV per atom in nine of ten, but about one magnetic run in fifty ended in another state."}, "notes": ["A learned potential took the relaxation's first steps, and DFT finished it. No distortion of lower symmetry was looked for, except any that an order of spins or orbitals brings, so the crystal may be unstable against one.", "The hull is built from a list of measured and predicted phases of these elements, in the same method. Most of those were relaxed by a learned potential and then loosely by DFT, which in a few left the potential's cell as it was.", "A label such as Na1 counts that element's sites, in the structure's order.", "The formation energy is relative to bcc Na, hcp Mg and O₂ molecules.", "The relaxed crystal is itself among the listed phases, one from the Materials Project.", "The gap in r²SCAN is typically 20 to 30% too narrow, by our tests."], "values": {"formation_energy_eV_per_atom": -1.637, "energy_above_hull_meV_per_atom": 13, "cohesive_energy_eV_per_atom": 3.41, "band_gap_eV": 2.87, "gap_is_direct": true, "least_direct_gap_eV": 2.87, "density_g_per_cm3": 2.62, "volume_Å3_per_atom": 13.06, "magnetic_order": "none", "dimensions_of_bonding": 3, "is_polar": true, "nearest_neighbours_Å": {"Mg–O": 1.95, "Na–O": 2.31}, "neighbours": {"Na1": "4 O (2 at 2.33, 1 at 2.37 and 1 at 2.54 Å) [NaO₄, with angles of 81, 103, 109 and 136°]", "Na2": "5 O (1 at 2.31, 2 at 2.44 and 2 at 2.68 Å) [1 more O at 2.98 Å]", "Mg": "4 O (1 at 1.95 and 3 at 1.98 Å) [MgO₄ tetrahedron]", "O1": "1 Mg at 1.95 Å and 6 Na (3 at 2.31 and 3 at 2.54 Å)", "O2": "1 Mg at 1.98 Å and 7 Na at 2.33 to 2.68 Å"}, "shortest_distances_of_other_pairs_Å": {"Na–Mg": 2.73, "Na–Na": 2.79}, "lowest_mixture_of_other_formulas": [{"formula": "Na2O", "space_group": "Fm-3m", "share_of_atoms": 0.818, "formation_energy_eV_per_atom": -1.356, "structure_is_from": "the Materials Project"}, {"formula": "MgO", "space_group": "Fm-3m", "share_of_atoms": 0.182, "formation_energy_eV_per_atom": -2.973, "structure_is_from": "the Materials Project"}], "energy_above_that_mixture_meV_per_atom": 13}, "structure": {"cell": {"a": 7.544, "c": 5.827}, "sites": [["Na", "6c", 0.1407, 0.8593, 0], ["Na", "6c", 0.4629, 0.5371, 0.3242], ["Mg", "2b", "1/3", "2/3", 0.7205], ["O", "2b", "1/3", "2/3", 0.0548], ["O", "6c", 0.1905, 0.8095, 0.6093]], "relaxed_in": "r²SCAN", "before_relaxation": {"source": "a calculated one from the Materials Project", "space_group": "P6_3mc", "cell": {"a": 7.527, "c": 5.819}, "sites": [["Na", "6c", 0.1408, 0.8592, 0], ["Na", "6c", 0.4628, 0.5372, 0.3257], ["Mg", "2b", "1/3", "2/3", 0.7216], ["O", "2b", "1/3", "2/3", 0.0566], ["O", "6c", 0.1901, 0.8099, 0.6101]]}}, "notes_on_the_results": {"notes": ["Through its 4 O, Na1 shares edges with 4 Na and 1 Mg, and corners with 15 Na (Na–O–Na 86 to 148°) and 2 Mg. Through its 5 O, Na2 shares edges with 8 Na and 2 Mg, and corners with 13 Na (Na–O–Na 119 to 148°) and 1 Mg. Through its 4 O, Mg shares edges with 9 Na, and corners with 9 Na.", "Learned potentials relaxed some other structures of this formula and put them higher, and DFT didn't calculate them, so one may still be lower. The nearest is in space group P4_2/nmc, and is estimated to lie about 10 meV per atom higher.", "No moments survive from a start with parallel spins.", "The band gap is direct, at Γ."]}, "run_times": {"relaxation_and_ground_state": ["The learned potential PET-MAD, first guess at the structure, which DFT may not use (22 atoms): 12 s on 4 vCPUs (AMD EPYC).", "r²SCAN single point, 2 runs (22 atoms): 17 s (36 k-points, spin-polarised) and 29 s (175 k-points) on 4 vCPUs (Intel Xeon).", "r²SCAN relaxation (22 atoms, 36 k-points, 5 steps): 15 s on 4 vCPUs (Intel Xeon Platinum 8488C).", "r²SCAN single point with band energies, 2 runs (22 atoms, 36 k-points): 24 s (bands at 3 k-points) and 27 s (bands at 40 k-points) on 4 vCPUs (Intel Xeon).", "Together these used 8.3 vCPU-minutes."]}}